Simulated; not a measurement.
{"formula": "Na2LiBr3", "space_group": "C2/m", "property": "refractive index and optical absorption", "method": {"name": "r²SCAN+rVV10 by independent particles, moved to HSE06's gap, without excitons, local fields, phonons or spin–orbit coupling", "program": "dft", "known_error": "In our tests on 54 crystals with direct gaps over 1.2 eV, it missed the refractive index measured below the gap by 3% on average, while Abbe numbers were about a quarter too high, and absorption near the edge was often only half the measured."}, "notes": ["The onsets rest on HSE06's gap, which is too narrow in such halides, and leave out excitons, which lower a real edge and so take back part of that error. In our tests on five, that gap lay from 1.5 eV under the measured edge of absorption to 0.3 above it.", "The remaining notes are on the crystal's structure and ground state.", "The gap of a halide in r²SCAN+rVV10 is typically 25 to 35% too narrow, by our tests."], "caution": "Some of these results are doubtful; see the notes after them.", "values": {"refractive_index_at_long_wavelengths": 1.73, "electronic_permittivity": 3.0, "refractive_index_at_589_nm": 1.76, "birefringence_at_long_wavelengths": 0.001, "birefringence_at_589_nm": 0.001, "abbe_number": 37, "onset_of_direct_absorption_at_1_per_μm_eV": 5.68, "onset_above_band_gap_eV": 0.01, "onset_of_direct_absorption_at_10_per_μm_eV": 6.38, "direct_absorption_at_589_nm_per_μm": 0, "efficiency_of_an_ideal_solar_cell_0.5_μm_thick_by_direct_absorption_percent": 0.0}, "structure": {"cell": {"a": 7.038, "b": 12.196, "c": 7.058, "beta": 109.42}, "sites": [["Na", "2a", 0, 0, 0], ["Na", "2d", 0, 0.5, 0.5], ["Na", "4g", 0, 0.3358, 0], ["Li", "4h", 0, 0.1685, 0.5], ["Br", "4i", 0.2351, 0, 0.738], ["Br", "8j", 0.2484, 0.1723, 0.2634]], "relaxed_in": "r²SCAN+rVV10", "starting_structure": "a calculated one from the Alexandria database"}, "ground_state": {"method": "r²SCAN+rVV10", "program": "dft", "energy_above_hull_meV_per_atom": 11, "magnetic_order": "none"}, "notes_on_the_results": {"notes": ["Every transition is moved up by 0.48 eV, which makes the least direct gap 5.66 eV, as in HSE06. That is also its band gap.", "The transition across r²SCAN+rVV10's least direct gap, at Γ, is allowed: its Kane energy 2|p|²/m is 11.10 eV, as a mean over polarisations. That is summed over the 3 transitions within about 0.03 eV of the lowest.", "Up to 13 eV, the mean ε₂, smoothed by 0.1 eV, has peaks of 6.9 at 8.8 eV and 6.5 at 10.5 eV.", "Spin–orbit coupling, which is left out, narrows the least direct gap by 0.18 eV, and may move the onsets by as much."]}, "run_times": {"this_property": ["HSE06 single point with band energies (12 atoms, 3×3×3 k-mesh, bands at 5 k-points): 13 s on 16 vCPUs (Intel Xeon).", "r²SCAN+rVV10 single point with independent-particle optics (12 atoms, 4×4×4 k-mesh, 95 bands, k·p interpolation between the k-points): 76 s on 4 vCPUs (Intel Xeon).", "r²SCAN+rVV10 single point with independent-particle optics (12 atoms, 4×4×4 k-mesh, 1 k-point for the optics, 31 empty bands): 37 s on 4 vCPUs (Intel Xeon).", "Together these used 11 vCPU-minutes."]}}